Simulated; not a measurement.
{"formula": "BiMoO4", "space_group": "Cmcm", "property": "electric field gradients and quadrupole couplings", "method": {"name": "r²SCAN+U (U = 2.7 eV on Mo)", "program": "dft", "known_error": "In our tests on 74 crystals, none a known magnet or with a U, 83 quadrupole couplings lay typically 10% from the measured ones, but small ones can be far off, and in four salts with nearly degenerate d orbitals Fe's Mössbauer splittings were mostly 1.6 to 3 times too large."}, "notes": ["The gradients are for atoms at rest. Vzz is the tensor's principal value of largest size. A coupling is the size of eQVzz/h, for the isotope's tabulated quadrupole moment Q (Stone, IAEA, INDC(NDS)-0833, 2021, and for Bi arXiv:2503.19488). A site's number counts its element's sites in the structure's order. The gradients are calculated with harder PAW data than usual, which can change the gradients at elements other than Bi by about a tenth.", "Spin–orbit coupling is left out, which can move the gradients at and beside Bi. In our tests it moved some heavy elements' by next to nothing, and Bi's in Bi₂Se₃ by over half.", "The gradients are those of the magnetic state, whose order, uneven filling of the orbitals or slight distortion can give a site a gradient or an asymmetry that the structure's symmetry forbids. Where it makes a site's atoms differ, the largest is given. An NQR line leaves out the hyperfine field of that order, which would split it.", "The remaining notes are on the crystal's structure and ground state.", "r²SCAN+U can choose the wrong magnetic order, or give one to a crystal that really has none.", "A U can give moments to a compound with one d electron that really has none, as it does the metal SrVO₃, and VO₂, whose ions really pair."], "caution": "Some of these results are doubtful; see the notes after them.", "structure": {"cell": {"a": 3.87, "b": 15.139, "c": 5.595}, "sites": [["Bi", "4c", 0, 0.3076, 0.25], ["Mo", "4c", 0, 0.0834, 0.25], ["O", "4a", 0, 0, 0], ["O", "4c", 0, 0.5907, 0.25], ["O", "8f", 0, 0.1877, 0.0149]], "relaxed_in": "r²SCAN+U (U = 2.7 eV on Mo)", "starting_structure": "a calculated one from the Alexandria database"}, "values": {"sites": {"Bi": {"Vzz_1e21_V_per_m2": -34.2, "asymmetry": 0.36, "Vzz_axis": "along b", "isotope": "209Bi", "quadrupole_coupling_size_MHz": 349, "highest_NQR_line_MHz": 57.6}, "Mo": {"Vzz_1e21_V_per_m2": null}, "O1": {"Vzz_1e21_V_per_m2": 2.27, "asymmetry": 0.27, "isotope": "17O", "quadrupole_coupling_size_MHz": 1.4, "highest_NQR_line_MHz": 0.416}, "O2": {"Vzz_1e21_V_per_m2": 2.58, "asymmetry": 0.38, "isotope": "17O", "quadrupole_coupling_size_MHz": 1.59, "highest_NQR_line_MHz": 0.465}, "O3": {"Vzz_1e21_V_per_m2": -2.62, "asymmetry": 0.94, "isotope": "17O", "quadrupole_coupling_size_MHz": 1.62, "highest_NQR_line_MHz": 0.434}}}, "ground_state": {"method": "r²SCAN+U", "program": "dft", "energy_above_hull_meV_per_atom": 42, "magnetic_order": "ferromagnetic", "kind_of_order_is_decided_in_this_method": false}, "notes_on_the_results": {"notes": ["In 10²¹ V/m², Vzz comes out as −0.23 (asymmetry 0.19) at Mo. That isn't given as a value, since it changes much with the k-points.", "By Löwdin's projections, Bi's p orbital along the axis of Vzz holds 0.59 electrons, and the two across it 0.51 each on average. These counts move charge from anions to cations, so they compare only between sites with like neighbours, and to about 0.03 electron. In our tests an imbalance of under 0.2 electron followed the gradient poorly.", "At O1, O2 and O3, a coarser mesh of k-points may change the gradient by up to a quarter, or by 0.04 × 10²¹ V/m² where it is small.", "Where the asymmetry is near 1, Vzz's sign and axis say little.", "The remaining notes are on the crystal's structure and ground state.", "The magnetic order is undecided, since the lowest states are too close to rank with confidence.", "The electrons with a U may settle in several states, and this is the lowest that a search found in this cell.", "The crystal comes out as a metal with its U, which suits insulators: a U favours moments, and an order of charges or orbitals that would open a gap can be missed."]}, "run_times": {"this_property": ["r²SCAN+U single point with electric field gradients, 2 runs (12 atoms, spin-polarised, 800 eV cutoff): 35 s (560 k-points) and 91 s (1,296 k-points) on 16 vCPUs (AMD EPYC).", "r²SCAN+U single point (12 atoms, 648 k-points, spin-polarised): 40 s on 16 vCPUs (Intel Xeon).", "Together these used 44 vCPU-minutes."]}}